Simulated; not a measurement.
{"fragment": "Rh(cyclo[C(CH2)CHCHCHCH])(chd)", "formula": "RhC12H14", "abbreviations": {"chd": "1,3-cyclohexadiene, C6H8"}, "face": "Rh(111)", "about": "Part of a network of reactions for the thermal atomic layer deposition of Rh on itself. The slab was cut from the crystal at rev-vdW-DF2's lattice (a = 3.811 Å), and is 6.6 Å thick, with its lowest 50% of atoms held. In rev-vdW-DF2's tests of this slab with Cl, CO and an adatom, a finer k-mesh than the energies' moved an energy of adsorption by up to 0.01 eV (0.6%), a wider cell (where the site was the same) by 0.04 eV (2.1%), and more held layers by 0.06 eV (3.0%), where the percentages are of those energies' mean size. The clean slab has no moment in rev-vdW-DF2, but r²SCAN+rVV10 has a magnetic state that is 3 meV an atom lower, which isn't used.", "method": "Plane-wave PAW DFT. rev-vdW-DF2 made the structures and vibrations, from starts that learned potentials proposed, and r²SCAN+rVV10, optB88-vdW and RPBE are single points on those structures. optB88-vdW is close kin to rev-vdW-DF2, so their agreement shows little, and RPBE has no dispersion, so it binds large fragments too weakly. A star marks what is adsorbed. Each fragment is alone in its cell on a clean face, where a film that grows is crowded and rough. Energies are electronic, with no zero-point energy unless they say so. The slab is Rh100, with its lowest 50 atoms held, in a cell of 1.57 nm² by 25 Å, with a dipole correction. Its k-mesh is 2×2 shifted for structures and 3×3 for energies, which are extrapolated from a Gaussian smearing of 0.2 eV. Each energy had a search for lower electronic states. rev-vdW-DF2's also tested for a magnet, and the other methods have spin only where it found one. Free molecules and solids were relaxed in rev-vdW-DF2 too, in cells and meshes of their own, and each method has one cutoff for them and the slab. Atoms count as bonded within 1.22 times the sum of their covalent radii plus 0.1 Å, and hollows of different stacking aren't told apart. Wavenumbers are with the slab held still, so by the reduced mass the stretch of a bond to one of its atoms is too low, by up to about half where that atom is much the lighter.", "search": "The learned potential PET-MAD relaxed 112 starts, which were made by docking it at random sites. It then tried 96 changes to the lowest. Another learned potential relaxed 144 more starts. DFT relaxed 4 of the proposed structures.", "known_errors": ["Against 9 binding energies of H, O and small molecules on Ru, Rh and Ir, derived from measurements, the mean absolute error was 0.33 eV (29% of the mean size) in rev-vdW-DF2, 0.49 (43%) in r²SCAN+rVV10, 0.33 (29%) in optB88-vdW and 0.29 (25%) in RPBE. In rev-vdW-DF2, all of them were too strong. RPBE's error is mostly that of NH₃ and two alkanes, which it binds too weakly or not at all. In rev-vdW-DF2, 7 differences between them of over 0.2 eV (0.61 on average) were 25% off, and 100% had the right sign. So rev-vdW-DF2 missed our pass mark (0.2 eV and 25%, with differences under 50% off and 85% right in sign). Trends between faces are barely tested. No measured case had a halogen, a precursor or a large ligand, or was on Mo or a compound.", "In all 26 whole reactions that were checked against tabulated enthalpies (of metal halides, carbonyls and RuO₄), all four methods put the way from the gaseous precursor to the film too far uphill, by a mean 1.6 to 1.9 eV a molecule (47% to 57% of the mean size). Their spread doesn't show this error, and how it's shared among the steps is unknown.", "A random 75 early fragments were searched again, about three times as hard and from another seed. In rev-vdW-DF2 that found a state over 0.1 eV lower (3% of a mean formation energy) in 6 of them, by at most 0.8 eV. The larger ones among them had had about 50 to 65 starts on PET-MAD, where later ones have 112."], "first_starts_that_became_something_else_on_PET-MAD": {"Rh(cyclo[C(CH2)CHCHCHCH])(cyclo[CCHCH2CH2CHCH])* + H*": 3, "Rh(cyclo[C(CH)CHCHCHCH])(chd)* + H*": 1, "Rh(chd)* + cyclo[C(CH2)CHCHCHCH]*": 1, "Rh([CH]1[CH2][CH2][CH]2[CH][CH]12)(cyclo[C(CH2)CHCHCHCH])*": 1, "others": 3}, "formation_energy_eV": {"reaction": "Rh(solid) + 12 CH4(g) → Rh(cyclo[C(CH2)CHCHCHCH])(chd)* + 17 H2(g)", "rev-vdW-DF2": 10.01, "r²SCAN+rVV10": 11.04, "optB88-vdW": 10.03, "RPBE": 14.44, "range": "4.43 eV, 39% of their mean size (1.03 eV without RPBE)", "signs": "agree"}, "in_rev-vdW-DF2": {"bonded": "Rh to 3 Rh; C to 1 Rh (×7)", "bonds_to_the_slab_Å": {"Rh1–Rh(s)": [2.46, 2.57, 2.86], "C5–Rh(s)": [2.17], "C6–Rh(s)": [2.19], "C8–Rh(s)": [2.17], "C10–Rh(s)": [2.19], "C12–Rh(s)": [2.17], "C14–Rh(s)": [2.21], "C26–Rh(s)": [2.16]}, "own_bonds_Å": {"Rh1–C2": 2.03, "C2–C5": 1.48, "C5–C6": 1.49, "C6–C8": 1.44, "C8–C10": 1.48, "C5–C12": 1.49, "C10–C12": 1.44, "Rh1–C16": 2.2, "C14–C16": 1.47, "Rh1–C18": 2.15, "C16–C18": 1.42, "C18–C20": 1.51, "C20–C23": 1.53, "C14–C26": 1.43, "C23–C26": 1.51}, "bader_charge_e": -0.09, "bader_charges_e": {"Rh1": 0.26, "C2": -0.09, "C5": -0.06, "C6": -0.09, "C8": -0.09, "C10": -0.09, "C12": -0.09, "C14": -0.08, "C16": -0.06, "C18": -0.09, "C20": 0.03, "C23": 0.04, "C26": -0.08}, "work_function_eV": {"clean": 5.42, "with_it": 4.22}, "d_band_centre_of_the_bonded_atoms_when_clean_eV": -1.77, "largest_move_of_a_slab_atom_Å": 0.31, "wavenumbers_cm-1": "64 72 82 121 124 137 157 163 173 193 237 285 303 309 341 372 380 396 491 499 531 544 577 608 660 663 680 740 743 771 786 790 816 817 846 865 878 882 904 921 948 951 964 998 1001 1024 1034 1054 1108 1115 1145 1150 1194 1198 1238 1250 1282 1292 1324 1335 1342 1343 1370 1377 1378 1400 1440 2585 2857 2874 2887 2962 2970 2979 2985 3022 3049 3064 3067 3077 3086", "poses_and_their_eV_above_it_on_the_structures_mesh": [["Rh to 3 Rh; C to 1 Rh (×7)", 0.0], ["Rh to 3 Rh; C to 1 Rh (×8)", 0.01], ["Rh to 3 Rh; C to 1 Rh (×8)", 0.1], ["Rh to 3 Rh; C to 1 Rh (×7)", 0.13]], "structure_Å": "Rh1 0.00 0.00 2.06; C2 1.47 0.87 3.15; H3 0.86 1.61 3.70; H4 1.92 0.14 3.84; C5 2.46 1.50 2.25; C6 2.60 2.98 2.19; H7 1.83 3.64 2.58; C8 4.00 3.32 2.17; H9 4.41 4.25 2.56; C10 4.77 2.06 2.16; H11 5.80 2.00 2.53; C12 3.84 0.96 2.18; H13 4.08 -0.03 2.58; C14 -0.07 -3.23 2.38; H15 0.81 -3.88 2.38; C16 0.11 -1.95 3.09; H17 1.08 -1.86 3.60; C18 -0.99 -1.20 3.55; H19 -0.89 -0.61 4.47; C20 -2.38 -1.64 3.16; H21 -2.65 -1.22 2.15; H22 -3.14 -1.22 3.83; C23 -2.51 -3.17 3.07; H24 -2.56 -3.59 4.09; H25 -3.48 -3.43 2.59; C26 -1.36 -3.85 2.37; H27 -1.37 -4.94 2.44; Rh(s) 0.55 -1.16 -0.04; Rh(s) -0.87 1.26 0.00; Rh(s) 1.81 1.19 0.20; Rh(s) 3.19 3.57 0.17; Rh(s) 4.57 1.20 0.15; Rh(s) -0.83 -3.43 0.31"}, "notes_on_the_results": {"doubts": ["It has a ring that lies on the slab, and holds its Rh by only one carbon, so it's well on the way to splitting."]}, "run_times": ["a search for a fragment's poses with the learned potential PET-MAD (127 atoms): 1,768 s on 16 vCPUs (Intel Xeon).", "relaxations with a learned potential, and not DFT (127 atoms): 34 s on one shared H100.", "rev-vdW-DF2 relaxation of a slab, 5 runs (100 to 127 atoms): 59 to 3,043 s each on 16 vCPUs (AMD EPYC, Intel Xeon).", "rev-vdW-DF2 single point on a slab, with a search for lower electronic states, 4 runs (100 to 127 atoms): 37 to 2,135 s each on 16 vCPUs (AMD EPYC, Intel Xeon).", "r²SCAN+rVV10 single point on a slab, with a search for lower electronic states, 2 runs (100 to 127 atoms): 352 to 361 s each on 16 vCPUs (AMD EPYC).", "optB88-vdW single point on a slab, with a search for lower electronic states, 2 runs (100 to 127 atoms): 75 to 110 s each on 16 vCPUs (AMD EPYC).", "RPBE single point on a slab, with a search for lower electronic states, 2 runs (100 to 127 atoms): 57 to 94 s each on 16 vCPUs (AMD EPYC).", "rev-vdW-DF2 force constants of an adsorbate by finite differences in the DFT code, 5 runs (127 atoms): 1,103 to 2,277 s each on 16 vCPUs (AMD EPYC, Intel Xeon)."]}